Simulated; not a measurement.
{"series": "one dangling bond's passivants (at H168, a dangling bond on Si, backed by three N) in a stack of Si₃N₄ on the polar faces of GaN, by the passivant", "what_changes": "the passivant", "about": "These values are gathered from the members' own records, and the series may have further members that aren't given here. A pair of members is compared in the methods that have both. The methods disagree on it if two put it in opposite orders, each by more than any stated margin, and it's otherwise too close to tell if one is within that margin. Signs are counted likewise. A percentage is null where the mean size is within the margin. Agreement between methods doesn't show that they're right.", "quantities": [{"quantity": "the energy that passivation takes up, in eV, with atoms exchanged with their elements and the Fermi level at mid-gap in GaN", "methods_and_checks": ["Plane-wave PAW DFT, with waves that fade out about a cutoff of 510 eV and end at 561, the one k-point (¼, ¼, ¼) and 0.01 eV of Gaussian smearing. The meta-GGA r²SCAN and the screened hybrid HSE06 each relaxed all the atoms, at a fixed lattice. The learned potential PET-MAD proposed the forms. Each defect is in its lowest held charge, and a group such as OH is whole unless a note says otherwise. A layer's band edges are calculated apart, in the same functional on a k-mesh, and lined up by the potential at its inner atoms. They are the bulk material's, and lack a thin layer's confinement, though a monolayer's are those of the lone sheet. A crystal's have r²SCAN's shift from spin–orbit coupling, which nothing else has, and a glass's lie in the tails of its bands. Against 10 measured activation energies of H₂'s reaction with dangling bonds and of the H's loss, with zero-point terms, HSE06 was 0.35 eV off on average (16% of their size). That missed our marks, but beat predicting no change between like cases. The others' mean misses were: HISS 0.36 eV (17%), r²SCAN 0.39 eV (18%). At the Si and Ge of a channel, its barriers counted from H₂ in the gas were on average 0.33 eV too low (21%), and its energies to free an H atom 0.48 eV too high (18%). Some of the measured barriers count from H₂ dissolved in the oxide, which could move that first error by 0.1 eV (6%) either way. Those are all in Si, SiGe, SiC or SiO₂, and no other material's, passivant's or step's energy was checked. r²SCAN's anharmonic X–H stretches were on average 2.6% from 12 measured ones, some of them on free surfaces. That failed our check, as it did no better between like cases than predicting no change. Against 10 measured levels of dangling bonds at Si and SiC under SiO₂, HSE06 was 0.58 eV off on average (28% of the gap). That failed our check, as it did no better between like cases than predicting no change. On Si its +1/0 levels were on average 0.31 eV too low (28%), and its 0/−1 levels 0.13 eV too high (12%). On SiC those of a C adatom over a second-layer C, which may not be the measured centre, were 2.01 eV too high (62%). On the hollow site, which was tried afterwards, its +1/0 level was 0.43 eV too low (13%), and its 0/−1 level 0.92 eV too high (28%). Against 46 measured levels of main-group defects in bulk crystals, placed in the middle of such stacks' channels, HSE06 gave a value for 43, and was 0.13 eV off on average (7% of the gap). That missed our marks, but beat predicting no change between like cases. Against 24 measured levels of transition metals placed likewise, HSE06 was 0.18 eV off on average (13% of the gap). That passed our check. Against 9 measured levels in insulators, which are less surely assigned, HSE06 gave a value for 7, and was 0.54 eV off on average (8% of the insulator's calculated gap), mostly too low. That missed our marks, but beat predicting no change between like cases. Against 36 measured valence offsets at insulators, HSE06 was 0.73 eV off on average (36% of their size), mostly too low. That missed our marks, but beat predicting no change between like cases. HSE06's isotropic hyperfine couplings were a median of 22% from 9 measured ones. That missed our marks, but beat predicting no change between like cases. For Si₃N₄ on the polar faces of GaN, the HSE06 barrier for holes from amorphous Si₃N₄ into GaN, at its (0001) face, is 0.10 eV (23%) over the median of 4 laboratories' measurements, which span 1.6 eV. For Si₃N₄ on the polar faces of GaN, the HSE06 barrier for holes from GaN into amorphous Si₃N₄, at its (000-1) face, is 0.51 eV (11% of the latter layer's calculated gap) under the median of 2 laboratories' measurements. At the nitride's K centre (a dangling bond on Si with three N behind it), HSE06 had the neutral's spin on that Si, as measured, at 6 of 6 sites, and the measured negative U at 2 of 6 sites (with no value at 1). The mean of its two levels was 1.22 eV too low (27% of the gap). This is no independent check. "], "members": [{"member": "Al in place of the Si", "note": "At mid-gap HSE06 has the charge +1 when bare, and 0 with the passivant.", "HSE06": -0.48, "HISS": -0.68, "r²SCAN": -0.71}, {"member": "As in place of the Si", "note": "At mid-gap HSE06 has the charge +1 when bare, and 0 with the passivant. With the passivant: In HSE06's charge +1 every held start rebonded, so that the defect left the site at which it was made, or spread into the glass. A level to a charge that stayed includes that rearrangement, which needn't be undone when the carrier returns.", "HSE06": 2.56, "HISS": 2.57, "r²SCAN": 2.39}, {"member": "B in place of the Si", "note": "At mid-gap HSE06 has the charge +1 when bare, and 0 with the passivant.", "HSE06": 0.51, "HISS": 0.53, "r²SCAN": 0.36}, {"member": "Br", "note": "At mid-gap HSE06 has the charge +1 when bare, and +1 with the passivant. The stack was built round an H atom at this site, so a larger passivant may have less room than one that was there as the insulator grew. In HSE06's charge +2 the passivant has left the defect's own atoms, and bonds to N11. With the passivant: In HSE06's charge +2 every held start rebonded, so that the defect left the site at which it was made, or spread into the glass. A level to a charge that stayed includes that rearrangement, which needn't be undone when the carrier returns. With the passivant: In r²SCAN charge +2 is the lowest in part of the gap, by its relaxation alone, once the defect has moved to a site nearby, which isn't counted here. With the passivant: In HSE06's charge +2 the defect's rebonding has left Si205 short of a bond, about 6 Å away and 5.5 Å into the amorphous Si₃N₄ from interface 1, the Ga face, (0001), of GaN under Si₃N₄. A carrier on such an atom counts as staying at the defect, but the place given and the model of the images don't follow it there. With the passivant: In HSE06's charge +2, +1 and 0 one of the stack's own H atoms has left its bond (N11–H163), which makes another defect. Its energy and levels include that reaction.", "HSE06": -0.1, "HISS": -0.65, "r²SCAN": -0.45}, {"member": "CH₃", "note": "At mid-gap HSE06 has the charge +1 when bare, and 0 with the passivant. The stack was built round an H atom at this site, so a larger passivant may have less room than one that was there as the insulator grew.", "HSE06": -0.01, "HISS": -0.44, "r²SCAN": -0.28}, {"member": "F", "note": "At mid-gap HSE06 has the charge +1 when bare, and 0 with the passivant. The stack was built round an H atom at this site, so a larger passivant may have less room than one that was there as the insulator grew. With the passivant: In HSE06's charge +2 the stack's own anions have bonded to each other (N259–N273), which takes two holes. A level that makes such a bond may be the stack's own, and the search reaches it beside only some defects. ", "HSE06": -4.37, "HISS": -4.81, "r²SCAN": -4.73}, {"member": "H", "note": "At mid-gap HSE06 has the charge +1 when bare, and 0 with the passivant. At the valence edge and mid-gap the capped site is only metastable, as HSE06 puts it 4.92 and 1.71 eV over the bare defect and a separate proton. The energies given are the capped site's, and no form with the H as a proton beside the bare defect is counted.", "HSE06": -0.23, "HISS": -0.44, "r²SCAN": -0.45}, {"member": "NH₂", "note": "At mid-gap HSE06 has the charge +1 when bare, and 0 with the passivant. The stack was built round an H atom at this site, so a larger passivant may have less room than one that was there as the insulator grew. ", "HSE06": -1.32, "HISS": -1.75, "r²SCAN": -1.62}, {"member": "O", "note": "At mid-gap HSE06 has the charge +1 when bare, and +1 with the passivant. The stack was built round an H atom at this site, so a larger passivant may have less room than one that was there as the insulator grew. In HSE06 the passivant isn't only a cap, as it also bonds to other atoms: in charge +1 and −1, Si227; in charge 0, Ga23. Such a charge's energies aren't those of one bond. With the passivant: In charge 0 the atoms ended in different forms in HSE06 and r²SCAN, so part of their difference is one of structure. With the passivant: In HSE06's charge +1 the defect's rebonding has left Si222 short of a bond, about 4 Å away and 3.1 Å into the amorphous Si₃N₄ from interface 2, the N face, (000-1), of GaN under Si₃N₄. A carrier on such an atom counts as staying at the defect, but the place given and the model of the images don't follow it there. ", "HSE06": -2.45, "HISS": -2.83, "r²SCAN": -2.57}, {"member": "OH", "note": "At mid-gap HSE06 has the charge +1 when bare, and 0 with the passivant. The stack was built round an H atom at this site, so a larger passivant may have less room than one that was there as the insulator grew.", "HSE06": -3.7, "HISS": -4.17, "r²SCAN": -4.02}, {"member": "P in place of the Si", "note": "At mid-gap HSE06 has the charge +1 when bare, and 0 with the passivant. With the passivant: In r²SCAN charge +2 lies 0.36 eV lower, by its relaxation alone, once the defect has moved to a site nearby, which isn't counted here.", "HSE06": 2.15, "HISS": 2.16, "r²SCAN": 2.01}, {"member": "S", "note": "At mid-gap HSE06 has the charge +1 when bare, and +1 with the passivant. The stack was built round an H atom at this site, so a larger passivant may have less room than one that was there as the insulator grew. In HSE06 the passivant isn't only a cap, as it also bonds to other atoms: in charge +1 and −1, Si227. Such a charge's energies aren't those of one bond. With the passivant: In HSE06's charge +1 the defect's rebonding has left Si222 short of a bond, about 4 Å away and 3.1 Å into the amorphous Si₃N₄ from interface 2, the N face, (000-1), of GaN under Si₃N₄. A carrier on such an atom counts as staying at the defect, but the place given and the model of the images don't follow it there. With the passivant: In HSE06's charge +1 the stack's own anions have bonded to each other (N239–N271), which takes two holes. A level that makes such a bond may be the stack's own, and the search reaches it beside only some defects.", "HSE06": 0.33, "HISS": -0.06, "r²SCAN": 0.36}, {"member": "SH", "note": "At mid-gap HSE06 has the charge +1 when bare, and +2 with the passivant. The stack was built round an H atom at this site, so a larger passivant may have less room than one that was there as the insulator grew. In HSE06 the passivant isn't only a cap, as it also bonds to other atoms: in charge +3 and +2, N273; in charge 0, Si227. Such a charge's energies aren't those of one bond. In HSE06's charge +4 the group has come apart, as H294 has left it. In HSE06's charge +4 the passivant has left the defect's own atoms, and bonds to N5, N252 and N273. In HSE06's charge +3 the group has come apart, as H294 has left it. In HSE06's charge +2 the group has come apart, as H294 has left it. With the passivant: In HSE06's charge +4, +3 and +2 every held start rebonded, so that the defect left the site at which it was made, or spread into the glass. A level to a charge that stayed includes that rearrangement, which needn't be undone when the carrier returns. With the passivant: In r²SCAN charge +1 lies 1.45 eV lower, by its relaxation alone, once the defect has moved to a site nearby, which isn't counted here. With the passivant: In r²SCAN charge 0 lies 1.05 eV lower, by its relaxation alone, once the defect has moved to a site nearby, which isn't counted here. With the passivant: In charge +1 the atoms ended in different forms in HSE06 and r²SCAN, so part of their difference is one of structure.", "HSE06": -1.3, "HISS": -1.58, "r²SCAN": -1.14}, {"member": "Sb in place of the Si", "note": "At mid-gap HSE06 has the charge +1 when bare, and 0 with the passivant.", "HSE06": 2.41, "HISS": 2.39, "r²SCAN": 2.13}], "agreement": {"margin": 0.05, "all methods": {"on_each_member's_sign": {"agree": 12, "disagree": 1, "too_close_to_tell": 1}, "on_each_pair's_order": {"agree": 86, "disagree": 1, "too_close_to_tell": 4}}, "HISS against HSE06": {"on_each_member's_sign": {"agree": 12, "disagree": 1, "too_close_to_tell": 1}, "on_each_pair's_order": {"agree": 87, "disagree": 1, "too_close_to_tell": 3}, "mean_difference": -0.269, "mean_absolute_difference_as_percent_of_the_mean_size": 17.5, "mean_absolute_difference_in_changes_between_members_as_percent_of_their_mean_size": 9.7}, "r²SCAN against HSE06": {"on_each_member's_sign": {"agree": 13, "disagree": 0, "too_close_to_tell": 1}, "on_each_pair's_order": {"agree": 88, "disagree": 0, "too_close_to_tell": 3}, "mean_difference": -0.194, "mean_absolute_difference_as_percent_of_the_mean_size": 14.1, "mean_absolute_difference_in_changes_between_members_as_percent_of_their_mean_size": 6.7}}}, {"quantity": "the level +1/0 with the passivant, in eV over the valence edge of GaN", "methods_and_checks": ["Plane-wave PAW DFT, with waves that fade out about a cutoff of 510 eV and end at 561, the one k-point (¼, ¼, ¼) and 0.01 eV of Gaussian smearing. The meta-GGA r²SCAN and the screened hybrid HSE06 each relaxed all the atoms, at a fixed lattice. The learned potential PET-MAD proposed the forms. Each defect is in its lowest held charge, and a group such as OH is whole unless a note says otherwise. A layer's band edges are calculated apart, in the same functional on a k-mesh, and lined up by the potential at its inner atoms. They are the bulk material's, and lack a thin layer's confinement, though a monolayer's are those of the lone sheet. A crystal's have r²SCAN's shift from spin–orbit coupling, which nothing else has, and a glass's lie in the tails of its bands. Against 10 measured activation energies of H₂'s reaction with dangling bonds and of the H's loss, with zero-point terms, HSE06 was 0.35 eV off on average (16% of their size). That missed our marks, but beat predicting no change between like cases. The others' mean misses were: HISS 0.36 eV (17%), r²SCAN 0.39 eV (18%). At the Si and Ge of a channel, its barriers counted from H₂ in the gas were on average 0.33 eV too low (21%), and its energies to free an H atom 0.48 eV too high (18%). Some of the measured barriers count from H₂ dissolved in the oxide, which could move that first error by 0.1 eV (6%) either way. Those are all in Si, SiGe, SiC or SiO₂, and no other material's, passivant's or step's energy was checked. r²SCAN's anharmonic X–H stretches were on average 2.6% from 12 measured ones, some of them on free surfaces. That failed our check, as it did no better between like cases than predicting no change. Against 10 measured levels of dangling bonds at Si and SiC under SiO₂, HSE06 was 0.58 eV off on average (28% of the gap). That failed our check, as it did no better between like cases than predicting no change. On Si its +1/0 levels were on average 0.31 eV too low (28%), and its 0/−1 levels 0.13 eV too high (12%). On SiC those of a C adatom over a second-layer C, which may not be the measured centre, were 2.01 eV too high (62%). On the hollow site, which was tried afterwards, its +1/0 level was 0.43 eV too low (13%), and its 0/−1 level 0.92 eV too high (28%). Against 46 measured levels of main-group defects in bulk crystals, placed in the middle of such stacks' channels, HSE06 gave a value for 43, and was 0.13 eV off on average (7% of the gap). That missed our marks, but beat predicting no change between like cases. Against 24 measured levels of transition metals placed likewise, HSE06 was 0.18 eV off on average (13% of the gap). That passed our check. Against 9 measured levels in insulators, which are less surely assigned, HSE06 gave a value for 7, and was 0.54 eV off on average (8% of the insulator's calculated gap), mostly too low. That missed our marks, but beat predicting no change between like cases. Against 36 measured valence offsets at insulators, HSE06 was 0.73 eV off on average (36% of their size), mostly too low. That missed our marks, but beat predicting no change between like cases. HSE06's isotropic hyperfine couplings were a median of 22% from 9 measured ones. That missed our marks, but beat predicting no change between like cases. For Si₃N₄ on the polar faces of GaN, the HSE06 barrier for holes from amorphous Si₃N₄ into GaN, at its (0001) face, is 0.10 eV (23%) over the median of 4 laboratories' measurements, which span 1.6 eV. For Si₃N₄ on the polar faces of GaN, the HSE06 barrier for holes from GaN into amorphous Si₃N₄, at its (000-1) face, is 0.51 eV (11% of the latter layer's calculated gap) under the median of 2 laboratories' measurements. At the nitride's K centre (a dangling bond on Si with three N behind it), HSE06 had the neutral's spin on that Si, as measured, at 6 of 6 sites, and the measured negative U at 2 of 6 sites (with no value at 1). The mean of its two levels was 1.22 eV too low (27% of the gap). This is no independent check. "], "members": [{"member": "As in place of the Si", "note": "With the passivant: In HSE06's charge +1 every held start rebonded, so that the defect left the site at which it was made, or spread into the glass. A level to a charge that stayed includes that rearrangement, which needn't be undone when the carrier returns.", "HSE06": 0.28, "HISS": 0.54, "TASK": -0.16, "r²SCAN": -0.13}, {"member": "Br", "note": "The stack was built round an H atom at this site, so a larger passivant may have less room than one that was there as the insulator grew. In HSE06's charge +2 the passivant has left the defect's own atoms, and bonds to N11. With the passivant: In HSE06's charge +2 every held start rebonded, so that the defect left the site at which it was made, or spread into the glass. A level to a charge that stayed includes that rearrangement, which needn't be undone when the carrier returns. With the passivant: In r²SCAN charge +2 is the lowest in part of the gap, by its relaxation alone, once the defect has moved to a site nearby, which isn't counted here. With the passivant: In HSE06's charge +2 the defect's rebonding has left Si205 short of a bond, about 6 Å away and 5.5 Å into the amorphous Si₃N₄ from interface 1, the Ga face, (0001), of GaN under Si₃N₄. A carrier on such an atom counts as staying at the defect, but the place given and the model of the images don't follow it there. With the passivant: In HSE06's charge +2, +1 and 0 one of the stack's own H atoms has left its bond (N11–H163), which makes another defect. Its energy and levels include that reaction.", "HSE06": 1.72, "HISS": 2.08, "TASK": 1.27, "r²SCAN": 1.26}, {"member": "O", "note": "In HSE06 these two charges are never the lowest together. The stack was built round an H atom at this site, so a larger passivant may have less room than one that was there as the insulator grew. In HSE06 the passivant isn't only a cap, as it also bonds to other atoms: in charge +1 and −1, Si227; in charge 0, Ga23. Such a charge's energies aren't those of one bond. With the passivant: In charge 0 the atoms ended in different forms in HSE06 and r²SCAN, so part of their difference is one of structure. With the passivant: In HSE06's charge +1 the defect's rebonding has left Si222 short of a bond, about 4 Å away and 3.1 Å into the amorphous Si₃N₄ from interface 2, the N face, (000-1), of GaN under Si₃N₄. A carrier on such an atom counts as staying at the defect, but the place given and the model of the images don't follow it there. ", "HSE06": 2.98, "HISS": 3.42, "TASK": 2.15, "r²SCAN": 2.15}, {"member": "P in place of the Si", "note": "In HSE06 these two charges are never the lowest together. With the passivant: In r²SCAN charge +2 lies 0.36 eV lower, by its relaxation alone, once the defect has moved to a site nearby, which isn't counted here.", "HSE06": 1.4, "HISS": 1.82, "TASK": 1.06, "r²SCAN": 0.89}, {"member": "S", "note": "In HSE06 these two charges are never the lowest together. The stack was built round an H atom at this site, so a larger passivant may have less room than one that was there as the insulator grew. In HSE06 the passivant isn't only a cap, as it also bonds to other atoms: in charge +1 and −1, Si227. Such a charge's energies aren't those of one bond. With the passivant: In HSE06's charge +1 the defect's rebonding has left Si222 short of a bond, about 4 Å away and 3.1 Å into the amorphous Si₃N₄ from interface 2, the N face, (000-1), of GaN under Si₃N₄. A carrier on such an atom counts as staying at the defect, but the place given and the model of the images don't follow it there. With the passivant: In HSE06's charge +1 the stack's own anions have bonded to each other (N239–N271), which takes two holes. A level that makes such a bond may be the stack's own, and the search reaches it beside only some defects.", "HSE06": 2.51, "HISS": 3.06, "TASK": 1.76, "r²SCAN": 1.65}, {"member": "SH", "note": "In HSE06 these two charges are never the lowest together. The stack was built round an H atom at this site, so a larger passivant may have less room than one that was there as the insulator grew. In HSE06 the passivant isn't only a cap, as it also bonds to other atoms: in charge +3 and +2, N273; in charge 0, Si227. Such a charge's energies aren't those of one bond. In HSE06's charge +4 the group has come apart, as H294 has left it. In HSE06's charge +4 the passivant has left the defect's own atoms, and bonds to N5, N252 and N273. In HSE06's charge +3 the group has come apart, as H294 has left it. In HSE06's charge +2 the group has come apart, as H294 has left it. With the passivant: In HSE06's charge +4, +3 and +2 every held start rebonded, so that the defect left the site at which it was made, or spread into the glass. A level to a charge that stayed includes that rearrangement, which needn't be undone when the carrier returns. With the passivant: In r²SCAN charge +1 lies 1.45 eV lower, by its relaxation alone, once the defect has moved to a site nearby, which isn't counted here. With the passivant: In r²SCAN charge 0 lies 1.05 eV lower, by its relaxation alone, once the defect has moved to a site nearby, which isn't counted here. With the passivant: In charge +1 the atoms ended in different forms in HSE06 and r²SCAN, so part of their difference is one of structure.", "HSE06": 0.68, "HISS": 1.01, "TASK": 0.23, "r²SCAN": 0.47}], "agreement": {"margin": 0.05, "HISS against HSE06": {"on_each_member's_sign": {"agree": 6, "disagree": 0}, "on_each_pair's_order": {"agree": 15, "disagree": 0}, "mean_difference": 0.393, "mean_absolute_difference_as_percent_of_the_mean_size": 24.7, "mean_absolute_difference_in_changes_between_members_as_percent_of_their_mean_size": 9.5}, "TASK against HSE06": {"on_each_member's_sign": {"agree": 5, "disagree": 1}, "on_each_pair's_order": {"agree": 15, "disagree": 0}, "mean_difference": -0.543, "mean_absolute_difference_as_percent_of_the_mean_size": 34.1, "mean_absolute_difference_in_changes_between_members_as_percent_of_their_mean_size": 17.5}, "r²SCAN against HSE06": {"on_each_member's_sign": {"agree": 5, "disagree": 1}, "on_each_pair's_order": {"agree": 15, "disagree": 0}, "mean_difference": -0.547, "mean_absolute_difference_as_percent_of_the_mean_size": 34.3, "mean_absolute_difference_in_changes_between_members_as_percent_of_their_mean_size": 23.6}}}, {"quantity": "the level 0/−1 with the passivant, in eV over the valence edge of GaN", "methods_and_checks": ["Plane-wave PAW DFT, with waves that fade out about a cutoff of 510 eV and end at 561, the one k-point (¼, ¼, ¼) and 0.01 eV of Gaussian smearing. The meta-GGA r²SCAN and the screened hybrid HSE06 each relaxed all the atoms, at a fixed lattice. The learned potential PET-MAD proposed the forms. Each defect is in its lowest held charge, and a group such as OH is whole unless a note says otherwise. A layer's band edges are calculated apart, in the same functional on a k-mesh, and lined up by the potential at its inner atoms. They are the bulk material's, and lack a thin layer's confinement, though a monolayer's are those of the lone sheet. A crystal's have r²SCAN's shift from spin–orbit coupling, which nothing else has, and a glass's lie in the tails of its bands. Against 10 measured activation energies of H₂'s reaction with dangling bonds and of the H's loss, with zero-point terms, HSE06 was 0.35 eV off on average (16% of their size). That missed our marks, but beat predicting no change between like cases. The others' mean misses were: HISS 0.36 eV (17%), r²SCAN 0.39 eV (18%). At the Si and Ge of a channel, its barriers counted from H₂ in the gas were on average 0.33 eV too low (21%), and its energies to free an H atom 0.48 eV too high (18%). Some of the measured barriers count from H₂ dissolved in the oxide, which could move that first error by 0.1 eV (6%) either way. Those are all in Si, SiGe, SiC or SiO₂, and no other material's, passivant's or step's energy was checked. r²SCAN's anharmonic X–H stretches were on average 2.6% from 12 measured ones, some of them on free surfaces. That failed our check, as it did no better between like cases than predicting no change. Against 10 measured levels of dangling bonds at Si and SiC under SiO₂, HSE06 was 0.58 eV off on average (28% of the gap). That failed our check, as it did no better between like cases than predicting no change. On Si its +1/0 levels were on average 0.31 eV too low (28%), and its 0/−1 levels 0.13 eV too high (12%). On SiC those of a C adatom over a second-layer C, which may not be the measured centre, were 2.01 eV too high (62%). On the hollow site, which was tried afterwards, its +1/0 level was 0.43 eV too low (13%), and its 0/−1 level 0.92 eV too high (28%). Against 46 measured levels of main-group defects in bulk crystals, placed in the middle of such stacks' channels, HSE06 gave a value for 43, and was 0.13 eV off on average (7% of the gap). That missed our marks, but beat predicting no change between like cases. Against 24 measured levels of transition metals placed likewise, HSE06 was 0.18 eV off on average (13% of the gap). That passed our check. Against 9 measured levels in insulators, which are less surely assigned, HSE06 gave a value for 7, and was 0.54 eV off on average (8% of the insulator's calculated gap), mostly too low. That missed our marks, but beat predicting no change between like cases. Against 36 measured valence offsets at insulators, HSE06 was 0.73 eV off on average (36% of their size), mostly too low. That missed our marks, but beat predicting no change between like cases. HSE06's isotropic hyperfine couplings were a median of 22% from 9 measured ones. That missed our marks, but beat predicting no change between like cases. For Si₃N₄ on the polar faces of GaN, the HSE06 barrier for holes from amorphous Si₃N₄ into GaN, at its (0001) face, is 0.10 eV (23%) over the median of 4 laboratories' measurements, which span 1.6 eV. For Si₃N₄ on the polar faces of GaN, the HSE06 barrier for holes from GaN into amorphous Si₃N₄, at its (000-1) face, is 0.51 eV (11% of the latter layer's calculated gap) under the median of 2 laboratories' measurements. At the nitride's K centre (a dangling bond on Si with three N behind it), HSE06 had the neutral's spin on that Si, as measured, at 6 of 6 sites, and the measured negative U at 2 of 6 sites (with no value at 1). The mean of its two levels was 1.22 eV too low (27% of the gap). This is no independent check. "], "members": [{"member": "As in place of the Si", "note": "In HSE06 these two charges are never the lowest together. With the passivant: In HSE06's charge +1 every held start rebonded, so that the defect left the site at which it was made, or spread into the glass. A level to a charge that stayed includes that rearrangement, which needn't be undone when the carrier returns.", "HSE06": 3.36, "HISS": 3.7, "TASK": 3.11, "r²SCAN": 2.69}, {"member": "O", "note": "In HSE06 these two charges are never the lowest together. The stack was built round an H atom at this site, so a larger passivant may have less room than one that was there as the insulator grew. In HSE06 the passivant isn't only a cap, as it also bonds to other atoms: in charge +1 and −1, Si227; in charge 0, Ga23. Such a charge's energies aren't those of one bond. With the passivant: In charge 0 the atoms ended in different forms in HSE06 and r²SCAN, so part of their difference is one of structure. With the passivant: In HSE06's charge +1 the defect's rebonding has left Si222 short of a bond, about 4 Å away and 3.1 Å into the amorphous Si₃N₄ from interface 2, the N face, (000-1), of GaN under Si₃N₄. A carrier on such an atom counts as staying at the defect, but the place given and the model of the images don't follow it there. ", "HSE06": 0.67, "HISS": 1.07, "TASK": 0.11, "r²SCAN": 0.17}, {"member": "P in place of the Si", "note": "With the passivant: In r²SCAN charge +2 lies 0.36 eV lower, by its relaxation alone, once the defect has moved to a site nearby, which isn't counted here.", "HSE06": 3.12, "HISS": 3.46, "TASK": 3.05, "r²SCAN": 2.52}, {"member": "S", "note": "In HSE06 these two charges are never the lowest together. The stack was built round an H atom at this site, so a larger passivant may have less room than one that was there as the insulator grew. In HSE06 the passivant isn't only a cap, as it also bonds to other atoms: in charge +1 and −1, Si227. Such a charge's energies aren't those of one bond. With the passivant: In HSE06's charge +1 the defect's rebonding has left Si222 short of a bond, about 4 Å away and 3.1 Å into the amorphous Si₃N₄ from interface 2, the N face, (000-1), of GaN under Si₃N₄. A carrier on such an atom counts as staying at the defect, but the place given and the model of the images don't follow it there. With the passivant: In HSE06's charge +1 the stack's own anions have bonded to each other (N239–N271), which takes two holes. A level that makes such a bond may be the stack's own, and the search reaches it beside only some defects.", "HSE06": 1.66, "HISS": 2.04, "TASK": 1.18, "r²SCAN": 1.21}, {"member": "Sb in place of the Si", "note": "In HSE06 these two charges are never the lowest together.", "HSE06": 4.22, "HISS": 4.72, "TASK": 3.97, "r²SCAN": 3.6}], "agreement": {"margin": 0.05, "HISS against HSE06": {"on_each_member's_sign": {"agree": 5, "disagree": 0}, "on_each_pair's_order": {"agree": 10, "disagree": 0}, "mean_difference": 0.392, "mean_absolute_difference_as_percent_of_the_mean_size": 15.0, "mean_absolute_difference_in_changes_between_members_as_percent_of_their_mean_size": 4.3}, "TASK against HSE06": {"on_each_member's_sign": {"agree": 5, "disagree": 0}, "on_each_pair's_order": {"agree": 10, "disagree": 0}, "mean_difference": -0.322, "mean_absolute_difference_as_percent_of_the_mean_size": 12.4, "mean_absolute_difference_in_changes_between_members_as_percent_of_their_mean_size": 13.8}, "r²SCAN against HSE06": {"on_each_member's_sign": {"agree": 5, "disagree": 0}, "on_each_pair's_order": {"agree": 10, "disagree": 0}, "mean_difference": -0.568, "mean_absolute_difference_as_percent_of_the_mean_size": 21.8, "mean_absolute_difference_in_changes_between_members_as_percent_of_their_mean_size": 6.4}}}, {"quantity": "the level 0/−2 with the passivant, in eV over the valence edge of GaN", "methods_and_checks": ["Plane-wave PAW DFT, with waves that fade out about a cutoff of 510 eV and end at 561, the one k-point (¼, ¼, ¼) and 0.01 eV of Gaussian smearing. The meta-GGA r²SCAN and the screened hybrid HSE06 each relaxed all the atoms, at a fixed lattice. The learned potential PET-MAD proposed the forms. Each defect is in its lowest held charge, and a group such as OH is whole unless a note says otherwise. A layer's band edges are calculated apart, in the same functional on a k-mesh, and lined up by the potential at its inner atoms. They are the bulk material's, and lack a thin layer's confinement, though a monolayer's are those of the lone sheet. A crystal's have r²SCAN's shift from spin–orbit coupling, which nothing else has, and a glass's lie in the tails of its bands. Against 10 measured activation energies of H₂'s reaction with dangling bonds and of the H's loss, with zero-point terms, HSE06 was 0.35 eV off on average (16% of their size). That missed our marks, but beat predicting no change between like cases. The others' mean misses were: HISS 0.36 eV (17%), r²SCAN 0.39 eV (18%). At the Si and Ge of a channel, its barriers counted from H₂ in the gas were on average 0.33 eV too low (21%), and its energies to free an H atom 0.48 eV too high (18%). Some of the measured barriers count from H₂ dissolved in the oxide, which could move that first error by 0.1 eV (6%) either way. Those are all in Si, SiGe, SiC or SiO₂, and no other material's, passivant's or step's energy was checked. r²SCAN's anharmonic X–H stretches were on average 2.6% from 12 measured ones, some of them on free surfaces. That failed our check, as it did no better between like cases than predicting no change. Against 10 measured levels of dangling bonds at Si and SiC under SiO₂, HSE06 was 0.58 eV off on average (28% of the gap). That failed our check, as it did no better between like cases than predicting no change. On Si its +1/0 levels were on average 0.31 eV too low (28%), and its 0/−1 levels 0.13 eV too high (12%). On SiC those of a C adatom over a second-layer C, which may not be the measured centre, were 2.01 eV too high (62%). On the hollow site, which was tried afterwards, its +1/0 level was 0.43 eV too low (13%), and its 0/−1 level 0.92 eV too high (28%). Against 46 measured levels of main-group defects in bulk crystals, placed in the middle of such stacks' channels, HSE06 gave a value for 43, and was 0.13 eV off on average (7% of the gap). That missed our marks, but beat predicting no change between like cases. Against 24 measured levels of transition metals placed likewise, HSE06 was 0.18 eV off on average (13% of the gap). That passed our check. Against 9 measured levels in insulators, which are less surely assigned, HSE06 gave a value for 7, and was 0.54 eV off on average (8% of the insulator's calculated gap), mostly too low. That missed our marks, but beat predicting no change between like cases. Against 36 measured valence offsets at insulators, HSE06 was 0.73 eV off on average (36% of their size), mostly too low. That missed our marks, but beat predicting no change between like cases. HSE06's isotropic hyperfine couplings were a median of 22% from 9 measured ones. That missed our marks, but beat predicting no change between like cases. For Si₃N₄ on the polar faces of GaN, the HSE06 barrier for holes from amorphous Si₃N₄ into GaN, at its (0001) face, is 0.10 eV (23%) over the median of 4 laboratories' measurements, which span 1.6 eV. For Si₃N₄ on the polar faces of GaN, the HSE06 barrier for holes from GaN into amorphous Si₃N₄, at its (000-1) face, is 0.51 eV (11% of the latter layer's calculated gap) under the median of 2 laboratories' measurements. At the nitride's K centre (a dangling bond on Si with three N behind it), HSE06 had the neutral's spin on that Si, as measured, at 6 of 6 sites, and the measured negative U at 2 of 6 sites (with no value at 1). The mean of its two levels was 1.22 eV too low (27% of the gap). This is no independent check. "], "members": [{"member": "As in place of the Si", "note": "With the passivant: In HSE06's charge +1 every held start rebonded, so that the defect left the site at which it was made, or spread into the glass. A level to a charge that stayed includes that rearrangement, which needn't be undone when the carrier returns.", "HSE06": 3.35, "HISS": 3.75, "TASK": 3.14, "r²SCAN": 2.76}, {"member": "Sb in place of the Si", "HSE06": 4.14, "HISS": 4.65, "TASK": 3.88, "r²SCAN": 3.55}], "agreement": {"margin": 0.05, "HISS against HSE06": {"on_each_member's_sign": {"agree": 2, "disagree": 0}, "on_each_pair's_order": {"agree": 1, "disagree": 0}, "mean_difference": 0.455, "mean_absolute_difference_as_percent_of_the_mean_size": 12.1, "mean_absolute_difference_in_changes_between_members_as_percent_of_their_mean_size": 13.9}, "TASK against HSE06": {"on_each_member's_sign": {"agree": 2, "disagree": 0}, "on_each_pair's_order": {"agree": 1, "disagree": 0}, "mean_difference": -0.235, "mean_absolute_difference_as_percent_of_the_mean_size": 6.3, "mean_absolute_difference_in_changes_between_members_as_percent_of_their_mean_size": 6.3}, "r²SCAN against HSE06": {"on_each_member's_sign": {"agree": 2, "disagree": 0}, "on_each_pair's_order": {"agree": 1, "disagree": 0}, "mean_difference": -0.59, "mean_absolute_difference_as_percent_of_the_mean_size": 15.8, "mean_absolute_difference_in_changes_between_members_as_percent_of_their_mean_size": 0.0}}}, {"quantity": "the level −1/−2 with the passivant, in eV over the valence edge of GaN", "methods_and_checks": ["Plane-wave PAW DFT, with waves that fade out about a cutoff of 510 eV and end at 561, the one k-point (¼, ¼, ¼) and 0.01 eV of Gaussian smearing. The meta-GGA r²SCAN and the screened hybrid HSE06 each relaxed all the atoms, at a fixed lattice. The learned potential PET-MAD proposed the forms. Each defect is in its lowest held charge, and a group such as OH is whole unless a note says otherwise. A layer's band edges are calculated apart, in the same functional on a k-mesh, and lined up by the potential at its inner atoms. They are the bulk material's, and lack a thin layer's confinement, though a monolayer's are those of the lone sheet. A crystal's have r²SCAN's shift from spin–orbit coupling, which nothing else has, and a glass's lie in the tails of its bands. Against 10 measured activation energies of H₂'s reaction with dangling bonds and of the H's loss, with zero-point terms, HSE06 was 0.35 eV off on average (16% of their size). That missed our marks, but beat predicting no change between like cases. The others' mean misses were: HISS 0.36 eV (17%), r²SCAN 0.39 eV (18%). At the Si and Ge of a channel, its barriers counted from H₂ in the gas were on average 0.33 eV too low (21%), and its energies to free an H atom 0.48 eV too high (18%). Some of the measured barriers count from H₂ dissolved in the oxide, which could move that first error by 0.1 eV (6%) either way. Those are all in Si, SiGe, SiC or SiO₂, and no other material's, passivant's or step's energy was checked. r²SCAN's anharmonic X–H stretches were on average 2.6% from 12 measured ones, some of them on free surfaces. That failed our check, as it did no better between like cases than predicting no change. Against 10 measured levels of dangling bonds at Si and SiC under SiO₂, HSE06 was 0.58 eV off on average (28% of the gap). That failed our check, as it did no better between like cases than predicting no change. On Si its +1/0 levels were on average 0.31 eV too low (28%), and its 0/−1 levels 0.13 eV too high (12%). On SiC those of a C adatom over a second-layer C, which may not be the measured centre, were 2.01 eV too high (62%). On the hollow site, which was tried afterwards, its +1/0 level was 0.43 eV too low (13%), and its 0/−1 level 0.92 eV too high (28%). Against 46 measured levels of main-group defects in bulk crystals, placed in the middle of such stacks' channels, HSE06 gave a value for 43, and was 0.13 eV off on average (7% of the gap). That missed our marks, but beat predicting no change between like cases. Against 24 measured levels of transition metals placed likewise, HSE06 was 0.18 eV off on average (13% of the gap). That passed our check. Against 9 measured levels in insulators, which are less surely assigned, HSE06 gave a value for 7, and was 0.54 eV off on average (8% of the insulator's calculated gap), mostly too low. That missed our marks, but beat predicting no change between like cases. Against 36 measured valence offsets at insulators, HSE06 was 0.73 eV off on average (36% of their size), mostly too low. That missed our marks, but beat predicting no change between like cases. HSE06's isotropic hyperfine couplings were a median of 22% from 9 measured ones. That missed our marks, but beat predicting no change between like cases. For Si₃N₄ on the polar faces of GaN, the HSE06 barrier for holes from amorphous Si₃N₄ into GaN, at its (0001) face, is 0.10 eV (23%) over the median of 4 laboratories' measurements, which span 1.6 eV. For Si₃N₄ on the polar faces of GaN, the HSE06 barrier for holes from GaN into amorphous Si₃N₄, at its (000-1) face, is 0.51 eV (11% of the latter layer's calculated gap) under the median of 2 laboratories' measurements. At the nitride's K centre (a dangling bond on Si with three N behind it), HSE06 had the neutral's spin on that Si, as measured, at 6 of 6 sites, and the measured negative U at 2 of 6 sites (with no value at 1). The mean of its two levels was 1.22 eV too low (27% of the gap). This is no independent check. "], "members": [{"member": "As in place of the Si", "note": "In HSE06 these two charges are never the lowest together. With the passivant: In HSE06's charge +1 every held start rebonded, so that the defect left the site at which it was made, or spread into the glass. A level to a charge that stayed includes that rearrangement, which needn't be undone when the carrier returns.", "HSE06": 3.33, "HISS": 3.79, "TASK": 3.17, "r²SCAN": 2.83}, {"member": "P in place of the Si", "note": "With the passivant: In r²SCAN charge +2 lies 0.36 eV lower, by its relaxation alone, once the defect has moved to a site nearby, which isn't counted here.", "HSE06": 3.99, "HISS": 4.49, "TASK": 3.69, "r²SCAN": 3.41}, {"member": "Sb in place of the Si", "note": "In HSE06 these two charges are never the lowest together.", "HSE06": 4.05, "HISS": 4.58, "TASK": 3.79, "r²SCAN": 3.5}], "agreement": {"margin": 0.05, "HISS against HSE06": {"on_each_member's_sign": {"agree": 3, "disagree": 0}, "on_each_pair's_order": {"agree": 3, "disagree": 0}, "mean_difference": 0.497, "mean_absolute_difference_as_percent_of_the_mean_size": 13.1, "mean_absolute_difference_in_changes_between_members_as_percent_of_their_mean_size": 9.7}, "TASK against HSE06": {"on_each_member's_sign": {"agree": 3, "disagree": 0}, "on_each_pair's_order": {"agree": 3, "disagree": 0}, "mean_difference": -0.24, "mean_absolute_difference_as_percent_of_the_mean_size": 6.3, "mean_absolute_difference_in_changes_between_members_as_percent_of_their_mean_size": 19.4}, "r²SCAN against HSE06": {"on_each_member's_sign": {"agree": 3, "disagree": 0}, "on_each_pair's_order": {"agree": 3, "disagree": 0}, "mean_difference": -0.543, "mean_absolute_difference_as_percent_of_the_mean_size": 14.3, "mean_absolute_difference_in_changes_between_members_as_percent_of_their_mean_size": 11.1}}}, {"quantity": "the binding energy against the free atoms or radicals, in eV, with the Fermi level at mid-gap in GaN", "methods_and_checks": ["Plane-wave PAW DFT, with waves that fade out about a cutoff of 510 eV and end at 561, the one k-point (¼, ¼, ¼) and 0.01 eV of Gaussian smearing. The meta-GGA r²SCAN and the screened hybrid HSE06 each relaxed all the atoms, at a fixed lattice. The learned potential PET-MAD proposed the forms. Each defect is in its lowest held charge, and a group such as OH is whole unless a note says otherwise. A layer's band edges are calculated apart, in the same functional on a k-mesh, and lined up by the potential at its inner atoms. They are the bulk material's, and lack a thin layer's confinement, though a monolayer's are those of the lone sheet. A crystal's have r²SCAN's shift from spin–orbit coupling, which nothing else has, and a glass's lie in the tails of its bands. Against 10 measured activation energies of H₂'s reaction with dangling bonds and of the H's loss, with zero-point terms, HSE06 was 0.35 eV off on average (16% of their size). That missed our marks, but beat predicting no change between like cases. The others' mean misses were: HISS 0.36 eV (17%), r²SCAN 0.39 eV (18%). At the Si and Ge of a channel, its barriers counted from H₂ in the gas were on average 0.33 eV too low (21%), and its energies to free an H atom 0.48 eV too high (18%). Some of the measured barriers count from H₂ dissolved in the oxide, which could move that first error by 0.1 eV (6%) either way. Those are all in Si, SiGe, SiC or SiO₂, and no other material's, passivant's or step's energy was checked. r²SCAN's anharmonic X–H stretches were on average 2.6% from 12 measured ones, some of them on free surfaces. That failed our check, as it did no better between like cases than predicting no change. Against 10 measured levels of dangling bonds at Si and SiC under SiO₂, HSE06 was 0.58 eV off on average (28% of the gap). That failed our check, as it did no better between like cases than predicting no change. On Si its +1/0 levels were on average 0.31 eV too low (28%), and its 0/−1 levels 0.13 eV too high (12%). On SiC those of a C adatom over a second-layer C, which may not be the measured centre, were 2.01 eV too high (62%). On the hollow site, which was tried afterwards, its +1/0 level was 0.43 eV too low (13%), and its 0/−1 level 0.92 eV too high (28%). Against 46 measured levels of main-group defects in bulk crystals, placed in the middle of such stacks' channels, HSE06 gave a value for 43, and was 0.13 eV off on average (7% of the gap). That missed our marks, but beat predicting no change between like cases. Against 24 measured levels of transition metals placed likewise, HSE06 was 0.18 eV off on average (13% of the gap). That passed our check. Against 9 measured levels in insulators, which are less surely assigned, HSE06 gave a value for 7, and was 0.54 eV off on average (8% of the insulator's calculated gap), mostly too low. That missed our marks, but beat predicting no change between like cases. Against 36 measured valence offsets at insulators, HSE06 was 0.73 eV off on average (36% of their size), mostly too low. That missed our marks, but beat predicting no change between like cases. HSE06's isotropic hyperfine couplings were a median of 22% from 9 measured ones. That missed our marks, but beat predicting no change between like cases. For Si₃N₄ on the polar faces of GaN, the HSE06 barrier for holes from amorphous Si₃N₄ into GaN, at its (0001) face, is 0.10 eV (23%) over the median of 4 laboratories' measurements, which span 1.6 eV. For Si₃N₄ on the polar faces of GaN, the HSE06 barrier for holes from GaN into amorphous Si₃N₄, at its (000-1) face, is 0.51 eV (11% of the latter layer's calculated gap) under the median of 2 laboratories' measurements. At the nitride's K centre (a dangling bond on Si with three N behind it), HSE06 had the neutral's spin on that Si, as measured, at 6 of 6 sites, and the measured negative U at 2 of 6 sites (with no value at 1). The mean of its two levels was 1.22 eV too low (27% of the gap). This is no independent check. "], "members": [{"member": "Br", "note": "At mid-gap HSE06 has the charge +1 when bare, and +1 with the passivant. The stack was built round an H atom at this site, so a larger passivant may have less room than one that was there as the insulator grew. In HSE06's charge +2 the passivant has left the defect's own atoms, and bonds to N11. With the passivant: In HSE06's charge +2 every held start rebonded, so that the defect left the site at which it was made, or spread into the glass. A level to a charge that stayed includes that rearrangement, which needn't be undone when the carrier returns. With the passivant: In r²SCAN charge +2 is the lowest in part of the gap, by its relaxation alone, once the defect has moved to a site nearby, which isn't counted here. With the passivant: In HSE06's charge +2 the defect's rebonding has left Si205 short of a bond, about 6 Å away and 5.5 Å into the amorphous Si₃N₄ from interface 1, the Ga face, (0001), of GaN under Si₃N₄. A carrier on such an atom counts as staying at the defect, but the place given and the model of the images don't follow it there. With the passivant: In HSE06's charge +2, +1 and 0 one of the stack's own H atoms has left its bond (N11–H163), which makes another defect. Its energy and levels include that reaction.", "HSE06": 1.24, "HISS": 1.71, "r²SCAN": 1.6}, {"member": "CH₃", "note": "At mid-gap HSE06 has the charge +1 when bare, and 0 with the passivant. The stack was built round an H atom at this site, so a larger passivant may have less room than one that was there as the insulator grew.", "HSE06": 1.12, "HISS": 1.44, "r²SCAN": 1.38}, {"member": "F", "note": "At mid-gap HSE06 has the charge +1 when bare, and 0 with the passivant. The stack was built round an H atom at this site, so a larger passivant may have less room than one that was there as the insulator grew. With the passivant: In HSE06's charge +2 the stack's own anions have bonded to each other (N259–N273), which takes two holes. A level that makes such a bond may be the stack's own, and the search reaches it beside only some defects. ", "HSE06": 5.15, "HISS": 5.45, "r²SCAN": 5.59}, {"member": "H", "note": "At mid-gap HSE06 has the charge +1 when bare, and 0 with the passivant. At the valence edge and mid-gap the capped site is only metastable, as HSE06 puts it 4.92 and 1.71 eV over the bare defect and a separate proton. The energies given are the capped site's, and no form with the H as a proton beside the bare defect is counted.", "HSE06": 2.49, "HISS": 2.7, "r²SCAN": 2.78}, {"member": "NH₂", "note": "At mid-gap HSE06 has the charge +1 when bare, and 0 with the passivant. The stack was built round an H atom at this site, so a larger passivant may have less room than one that was there as the insulator grew. ", "HSE06": 2.8, "HISS": 3.1, "r²SCAN": 3.1}, {"member": "O", "note": "At mid-gap HSE06 has the charge +1 when bare, and +1 with the passivant. The stack was built round an H atom at this site, so a larger passivant may have less room than one that was there as the insulator grew. In HSE06 the passivant isn't only a cap, as it also bonds to other atoms: in charge +1 and −1, Si227; in charge 0, Ga23. Such a charge's energies aren't those of one bond. With the passivant: In charge 0 the atoms ended in different forms in HSE06 and r²SCAN, so part of their difference is one of structure. With the passivant: In HSE06's charge +1 the defect's rebonding has left Si222 short of a bond, about 4 Å away and 3.1 Å into the amorphous Si₃N₄ from interface 2, the N face, (000-1), of GaN under Si₃N₄. A carrier on such an atom counts as staying at the defect, but the place given and the model of the images don't follow it there. ", "HSE06": 5.16, "HISS": 5.36, "r²SCAN": 5.4}, {"member": "OH", "note": "At mid-gap HSE06 has the charge +1 when bare, and 0 with the passivant. The stack was built round an H atom at this site, so a larger passivant may have less room than one that was there as the insulator grew.", "HSE06": 4.09, "HISS": 4.39, "r²SCAN": 4.47}, {"member": "S", "note": "At mid-gap HSE06 has the charge +1 when bare, and +1 with the passivant. The stack was built round an H atom at this site, so a larger passivant may have less room than one that was there as the insulator grew. In HSE06 the passivant isn't only a cap, as it also bonds to other atoms: in charge +1 and −1, Si227. Such a charge's energies aren't those of one bond. With the passivant: In HSE06's charge +1 the defect's rebonding has left Si222 short of a bond, about 4 Å away and 3.1 Å into the amorphous Si₃N₄ from interface 2, the N face, (000-1), of GaN under Si₃N₄. A carrier on such an atom counts as staying at the defect, but the place given and the model of the images don't follow it there. With the passivant: In HSE06's charge +1 the stack's own anions have bonded to each other (N239–N271), which takes two holes. A level that makes such a bond may be the stack's own, and the search reaches it beside only some defects.", "HSE06": 2.51, "HISS": 2.76, "r²SCAN": 2.59}, {"member": "SH", "note": "At mid-gap HSE06 has the charge +1 when bare, and +2 with the passivant. The stack was built round an H atom at this site, so a larger passivant may have less room than one that was there as the insulator grew. In HSE06 the passivant isn't only a cap, as it also bonds to other atoms: in charge +3 and +2, N273; in charge 0, Si227. Such a charge's energies aren't those of one bond. In HSE06's charge +4 the group has come apart, as H294 has left it. In HSE06's charge +4 the passivant has left the defect's own atoms, and bonds to N5, N252 and N273. In HSE06's charge +3 the group has come apart, as H294 has left it. In HSE06's charge +2 the group has come apart, as H294 has left it. With the passivant: In HSE06's charge +4, +3 and +2 every held start rebonded, so that the defect left the site at which it was made, or spread into the glass. A level to a charge that stayed includes that rearrangement, which needn't be undone when the carrier returns. With the passivant: In r²SCAN charge +1 lies 1.45 eV lower, by its relaxation alone, once the defect has moved to a site nearby, which isn't counted here. With the passivant: In r²SCAN charge 0 lies 1.05 eV lower, by its relaxation alone, once the defect has moved to a site nearby, which isn't counted here. With the passivant: In charge +1 the atoms ended in different forms in HSE06 and r²SCAN, so part of their difference is one of structure.", "HSE06": 2.64, "HISS": 2.81, "r²SCAN": 2.58}], "agreement": {"margin": 0.05, "all methods": {"on_each_member's_sign": {"agree": 9, "disagree": 0}, "on_each_pair's_order": {"agree": 32, "disagree": 2, "too_close_to_tell": 2}}, "HISS against HSE06": {"on_each_member's_sign": {"agree": 9, "disagree": 0}, "on_each_pair's_order": {"agree": 33, "disagree": 0, "too_close_to_tell": 3}, "mean_difference": 0.28, "mean_absolute_difference_as_percent_of_the_mean_size": 9.3, "mean_absolute_difference_in_changes_between_members_as_percent_of_their_mean_size": 5.7}, "r²SCAN against HSE06": {"on_each_member's_sign": {"agree": 9, "disagree": 0}, "on_each_pair's_order": {"agree": 32, "disagree": 1, "too_close_to_tell": 3}, "mean_difference": 0.254, "mean_absolute_difference_as_percent_of_the_mean_size": 8.9, "mean_absolute_difference_in_changes_between_members_as_percent_of_their_mean_size": 10.1}}}, {"quantity": "the level +2/+1 with the passivant, in eV over the valence edge of GaN", "methods_and_checks": ["Plane-wave PAW DFT, with waves that fade out about a cutoff of 510 eV and end at 561, the one k-point (¼, ¼, ¼) and 0.01 eV of Gaussian smearing. The meta-GGA r²SCAN and the screened hybrid HSE06 each relaxed all the atoms, at a fixed lattice. The learned potential PET-MAD proposed the forms. Each defect is in its lowest held charge, and a group such as OH is whole unless a note says otherwise. A layer's band edges are calculated apart, in the same functional on a k-mesh, and lined up by the potential at its inner atoms. They are the bulk material's, and lack a thin layer's confinement, though a monolayer's are those of the lone sheet. A crystal's have r²SCAN's shift from spin–orbit coupling, which nothing else has, and a glass's lie in the tails of its bands. Against 10 measured activation energies of H₂'s reaction with dangling bonds and of the H's loss, with zero-point terms, HSE06 was 0.35 eV off on average (16% of their size). That missed our marks, but beat predicting no change between like cases. The others' mean misses were: HISS 0.36 eV (17%), r²SCAN 0.39 eV (18%). At the Si and Ge of a channel, its barriers counted from H₂ in the gas were on average 0.33 eV too low (21%), and its energies to free an H atom 0.48 eV too high (18%). Some of the measured barriers count from H₂ dissolved in the oxide, which could move that first error by 0.1 eV (6%) either way. Those are all in Si, SiGe, SiC or SiO₂, and no other material's, passivant's or step's energy was checked. r²SCAN's anharmonic X–H stretches were on average 2.6% from 12 measured ones, some of them on free surfaces. That failed our check, as it did no better between like cases than predicting no change. Against 10 measured levels of dangling bonds at Si and SiC under SiO₂, HSE06 was 0.58 eV off on average (28% of the gap). That failed our check, as it did no better between like cases than predicting no change. On Si its +1/0 levels were on average 0.31 eV too low (28%), and its 0/−1 levels 0.13 eV too high (12%). On SiC those of a C adatom over a second-layer C, which may not be the measured centre, were 2.01 eV too high (62%). On the hollow site, which was tried afterwards, its +1/0 level was 0.43 eV too low (13%), and its 0/−1 level 0.92 eV too high (28%). Against 46 measured levels of main-group defects in bulk crystals, placed in the middle of such stacks' channels, HSE06 gave a value for 43, and was 0.13 eV off on average (7% of the gap). That missed our marks, but beat predicting no change between like cases. Against 24 measured levels of transition metals placed likewise, HSE06 was 0.18 eV off on average (13% of the gap). That passed our check. Against 9 measured levels in insulators, which are less surely assigned, HSE06 gave a value for 7, and was 0.54 eV off on average (8% of the insulator's calculated gap), mostly too low. That missed our marks, but beat predicting no change between like cases. Against 36 measured valence offsets at insulators, HSE06 was 0.73 eV off on average (36% of their size), mostly too low. That missed our marks, but beat predicting no change between like cases. HSE06's isotropic hyperfine couplings were a median of 22% from 9 measured ones. That missed our marks, but beat predicting no change between like cases. For Si₃N₄ on the polar faces of GaN, the HSE06 barrier for holes from amorphous Si₃N₄ into GaN, at its (0001) face, is 0.10 eV (23%) over the median of 4 laboratories' measurements, which span 1.6 eV. For Si₃N₄ on the polar faces of GaN, the HSE06 barrier for holes from GaN into amorphous Si₃N₄, at its (000-1) face, is 0.51 eV (11% of the latter layer's calculated gap) under the median of 2 laboratories' measurements. At the nitride's K centre (a dangling bond on Si with three N behind it), HSE06 had the neutral's spin on that Si, as measured, at 6 of 6 sites, and the measured negative U at 2 of 6 sites (with no value at 1). The mean of its two levels was 1.22 eV too low (27% of the gap). This is no independent check. "], "members": [{"member": "Br", "note": "The stack was built round an H atom at this site, so a larger passivant may have less room than one that was there as the insulator grew. In HSE06's charge +2 the passivant has left the defect's own atoms, and bonds to N11. With the passivant: In HSE06's charge +2 every held start rebonded, so that the defect left the site at which it was made, or spread into the glass. A level to a charge that stayed includes that rearrangement, which needn't be undone when the carrier returns. With the passivant: In r²SCAN charge +2 is the lowest in part of the gap, by its relaxation alone, once the defect has moved to a site nearby, which isn't counted here. With the passivant: In HSE06's charge +2 the defect's rebonding has left Si205 short of a bond, about 6 Å away and 5.5 Å into the amorphous Si₃N₄ from interface 1, the Ga face, (0001), of GaN under Si₃N₄. A carrier on such an atom counts as staying at the defect, but the place given and the model of the images don't follow it there. With the passivant: In HSE06's charge +2, +1 and 0 one of the stack's own H atoms has left its bond (N11–H163), which makes another defect. Its energy and levels include that reaction.", "HSE06": 0.95, "HISS": 1.11, "TASK": 0.3}, {"member": "P in place of the Si", "note": "In HSE06 these two charges are never the lowest together. With the passivant: In r²SCAN charge +2 lies 0.36 eV lower, by its relaxation alone, once the defect has moved to a site nearby, which isn't counted here.", "HSE06": 1.43, "HISS": 1.65, "TASK": 0.76, "r²SCAN": 0.77}, {"member": "SH", "note": "In HSE06 these two charges are never the lowest together. The stack was built round an H atom at this site, so a larger passivant may have less room than one that was there as the insulator grew. In HSE06 the passivant isn't only a cap, as it also bonds to other atoms: in charge +3 and +2, N273; in charge 0, Si227. Such a charge's energies aren't those of one bond. In HSE06's charge +4 the group has come apart, as H294 has left it. In HSE06's charge +4 the passivant has left the defect's own atoms, and bonds to N5, N252 and N273. In HSE06's charge +3 the group has come apart, as H294 has left it. In HSE06's charge +2 the group has come apart, as H294 has left it. With the passivant: In HSE06's charge +4, +3 and +2 every held start rebonded, so that the defect left the site at which it was made, or spread into the glass. A level to a charge that stayed includes that rearrangement, which needn't be undone when the carrier returns. With the passivant: In r²SCAN charge +1 lies 1.45 eV lower, by its relaxation alone, once the defect has moved to a site nearby, which isn't counted here. With the passivant: In r²SCAN charge 0 lies 1.05 eV lower, by its relaxation alone, once the defect has moved to a site nearby, which isn't counted here. With the passivant: In charge +1 the atoms ended in different forms in HSE06 and r²SCAN, so part of their difference is one of structure.", "HSE06": 3.89, "HISS": 4.39, "TASK": 3.01, "r²SCAN": 2.86}], "agreement": {"margin": 0.05, "HISS against HSE06": {"on_each_member's_sign": {"agree": 3, "disagree": 0}, "on_each_pair's_order": {"agree": 3, "disagree": 0}, "mean_difference": 0.293, "mean_absolute_difference_as_percent_of_the_mean_size": 14.0, "mean_absolute_difference_in_changes_between_members_as_percent_of_their_mean_size": 11.6}, "TASK against HSE06": {"on_each_member's_sign": {"agree": 3, "disagree": 0}, "on_each_pair's_order": {"agree": 3, "disagree": 0}, "mean_difference": -0.733, "mean_absolute_difference_as_percent_of_the_mean_size": 35.1, "mean_absolute_difference_in_changes_between_members_as_percent_of_their_mean_size": 7.8}, "r²SCAN against HSE06": {"on_each_member's_sign": {"agree": 2, "disagree": 0}, "on_each_pair's_order": {"agree": 1, "disagree": 0}, "mean_difference": -0.845, "mean_absolute_difference_as_percent_of_the_mean_size": 31.8, "mean_absolute_difference_in_changes_between_members_as_percent_of_their_mean_size": 15.0}}}, {"quantity": "the level +1/−1 with the passivant, in eV over the valence edge of GaN", "methods_and_checks": ["Plane-wave PAW DFT, with waves that fade out about a cutoff of 510 eV and end at 561, the one k-point (¼, ¼, ¼) and 0.01 eV of Gaussian smearing. The meta-GGA r²SCAN and the screened hybrid HSE06 each relaxed all the atoms, at a fixed lattice. The learned potential PET-MAD proposed the forms. Each defect is in its lowest held charge, and a group such as OH is whole unless a note says otherwise. A layer's band edges are calculated apart, in the same functional on a k-mesh, and lined up by the potential at its inner atoms. They are the bulk material's, and lack a thin layer's confinement, though a monolayer's are those of the lone sheet. A crystal's have r²SCAN's shift from spin–orbit coupling, which nothing else has, and a glass's lie in the tails of its bands. Against 10 measured activation energies of H₂'s reaction with dangling bonds and of the H's loss, with zero-point terms, HSE06 was 0.35 eV off on average (16% of their size). That missed our marks, but beat predicting no change between like cases. The others' mean misses were: HISS 0.36 eV (17%), r²SCAN 0.39 eV (18%). At the Si and Ge of a channel, its barriers counted from H₂ in the gas were on average 0.33 eV too low (21%), and its energies to free an H atom 0.48 eV too high (18%). Some of the measured barriers count from H₂ dissolved in the oxide, which could move that first error by 0.1 eV (6%) either way. Those are all in Si, SiGe, SiC or SiO₂, and no other material's, passivant's or step's energy was checked. r²SCAN's anharmonic X–H stretches were on average 2.6% from 12 measured ones, some of them on free surfaces. That failed our check, as it did no better between like cases than predicting no change. Against 10 measured levels of dangling bonds at Si and SiC under SiO₂, HSE06 was 0.58 eV off on average (28% of the gap). That failed our check, as it did no better between like cases than predicting no change. On Si its +1/0 levels were on average 0.31 eV too low (28%), and its 0/−1 levels 0.13 eV too high (12%). On SiC those of a C adatom over a second-layer C, which may not be the measured centre, were 2.01 eV too high (62%). On the hollow site, which was tried afterwards, its +1/0 level was 0.43 eV too low (13%), and its 0/−1 level 0.92 eV too high (28%). Against 46 measured levels of main-group defects in bulk crystals, placed in the middle of such stacks' channels, HSE06 gave a value for 43, and was 0.13 eV off on average (7% of the gap). That missed our marks, but beat predicting no change between like cases. Against 24 measured levels of transition metals placed likewise, HSE06 was 0.18 eV off on average (13% of the gap). That passed our check. Against 9 measured levels in insulators, which are less surely assigned, HSE06 gave a value for 7, and was 0.54 eV off on average (8% of the insulator's calculated gap), mostly too low. That missed our marks, but beat predicting no change between like cases. Against 36 measured valence offsets at insulators, HSE06 was 0.73 eV off on average (36% of their size), mostly too low. That missed our marks, but beat predicting no change between like cases. HSE06's isotropic hyperfine couplings were a median of 22% from 9 measured ones. That missed our marks, but beat predicting no change between like cases. For Si₃N₄ on the polar faces of GaN, the HSE06 barrier for holes from amorphous Si₃N₄ into GaN, at its (0001) face, is 0.10 eV (23%) over the median of 4 laboratories' measurements, which span 1.6 eV. For Si₃N₄ on the polar faces of GaN, the HSE06 barrier for holes from GaN into amorphous Si₃N₄, at its (000-1) face, is 0.51 eV (11% of the latter layer's calculated gap) under the median of 2 laboratories' measurements. At the nitride's K centre (a dangling bond on Si with three N behind it), HSE06 had the neutral's spin on that Si, as measured, at 6 of 6 sites, and the measured negative U at 2 of 6 sites (with no value at 1). The mean of its two levels was 1.22 eV too low (27% of the gap). This is no independent check. "], "members": [{"member": "O", "note": "The stack was built round an H atom at this site, so a larger passivant may have less room than one that was there as the insulator grew. In HSE06 the passivant isn't only a cap, as it also bonds to other atoms: in charge +1 and −1, Si227; in charge 0, Ga23. Such a charge's energies aren't those of one bond. With the passivant: In charge 0 the atoms ended in different forms in HSE06 and r²SCAN, so part of their difference is one of structure. With the passivant: In HSE06's charge +1 the defect's rebonding has left Si222 short of a bond, about 4 Å away and 3.1 Å into the amorphous Si₃N₄ from interface 2, the N face, (000-1), of GaN under Si₃N₄. A carrier on such an atom counts as staying at the defect, but the place given and the model of the images don't follow it there. ", "HSE06": 1.82, "HISS": 2.24, "TASK": 1.13, "r²SCAN": 1.16}, {"member": "S", "note": "The stack was built round an H atom at this site, so a larger passivant may have less room than one that was there as the insulator grew. In HSE06 the passivant isn't only a cap, as it also bonds to other atoms: in charge +1 and −1, Si227. Such a charge's energies aren't those of one bond. With the passivant: In HSE06's charge +1 the defect's rebonding has left Si222 short of a bond, about 4 Å away and 3.1 Å into the amorphous Si₃N₄ from interface 2, the N face, (000-1), of GaN under Si₃N₄. A carrier on such an atom counts as staying at the defect, but the place given and the model of the images don't follow it there. With the passivant: In HSE06's charge +1 the stack's own anions have bonded to each other (N239–N271), which takes two holes. A level that makes such a bond may be the stack's own, and the search reaches it beside only some defects.", "HSE06": 2.08, "HISS": 2.55, "TASK": 1.47, "r²SCAN": 1.43}], "agreement": {"margin": 0.05, "HISS against HSE06": {"on_each_member's_sign": {"agree": 2, "disagree": 0}, "on_each_pair's_order": {"agree": 1, "disagree": 0}, "mean_difference": 0.445, "mean_absolute_difference_as_percent_of_the_mean_size": 22.8, "mean_absolute_difference_in_changes_between_members_as_percent_of_their_mean_size": 19.2}, "TASK against HSE06": {"on_each_member's_sign": {"agree": 2, "disagree": 0}, "on_each_pair's_order": {"agree": 1, "disagree": 0}, "mean_difference": -0.65, "mean_absolute_difference_as_percent_of_the_mean_size": 33.3, "mean_absolute_difference_in_changes_between_members_as_percent_of_their_mean_size": 30.8}, "r²SCAN against HSE06": {"on_each_member's_sign": {"agree": 2, "disagree": 0}, "on_each_pair's_order": {"agree": 1, "disagree": 0}, "mean_difference": -0.655, "mean_absolute_difference_as_percent_of_the_mean_size": 33.6, "mean_absolute_difference_in_changes_between_members_as_percent_of_their_mean_size": 3.8}}}, {"quantity": "the level +2/0 with the passivant, in eV over the valence edge of GaN", "methods_and_checks": ["Plane-wave PAW DFT, with waves that fade out about a cutoff of 510 eV and end at 561, the one k-point (¼, ¼, ¼) and 0.01 eV of Gaussian smearing. The meta-GGA r²SCAN and the screened hybrid HSE06 each relaxed all the atoms, at a fixed lattice. The learned potential PET-MAD proposed the forms. Each defect is in its lowest held charge, and a group such as OH is whole unless a note says otherwise. A layer's band edges are calculated apart, in the same functional on a k-mesh, and lined up by the potential at its inner atoms. They are the bulk material's, and lack a thin layer's confinement, though a monolayer's are those of the lone sheet. A crystal's have r²SCAN's shift from spin–orbit coupling, which nothing else has, and a glass's lie in the tails of its bands. Against 10 measured activation energies of H₂'s reaction with dangling bonds and of the H's loss, with zero-point terms, HSE06 was 0.35 eV off on average (16% of their size). That missed our marks, but beat predicting no change between like cases. The others' mean misses were: HISS 0.36 eV (17%), r²SCAN 0.39 eV (18%). At the Si and Ge of a channel, its barriers counted from H₂ in the gas were on average 0.33 eV too low (21%), and its energies to free an H atom 0.48 eV too high (18%). Some of the measured barriers count from H₂ dissolved in the oxide, which could move that first error by 0.1 eV (6%) either way. Those are all in Si, SiGe, SiC or SiO₂, and no other material's, passivant's or step's energy was checked. r²SCAN's anharmonic X–H stretches were on average 2.6% from 12 measured ones, some of them on free surfaces. That failed our check, as it did no better between like cases than predicting no change. Against 10 measured levels of dangling bonds at Si and SiC under SiO₂, HSE06 was 0.58 eV off on average (28% of the gap). That failed our check, as it did no better between like cases than predicting no change. On Si its +1/0 levels were on average 0.31 eV too low (28%), and its 0/−1 levels 0.13 eV too high (12%). On SiC those of a C adatom over a second-layer C, which may not be the measured centre, were 2.01 eV too high (62%). On the hollow site, which was tried afterwards, its +1/0 level was 0.43 eV too low (13%), and its 0/−1 level 0.92 eV too high (28%). Against 46 measured levels of main-group defects in bulk crystals, placed in the middle of such stacks' channels, HSE06 gave a value for 43, and was 0.13 eV off on average (7% of the gap). That missed our marks, but beat predicting no change between like cases. Against 24 measured levels of transition metals placed likewise, HSE06 was 0.18 eV off on average (13% of the gap). That passed our check. Against 9 measured levels in insulators, which are less surely assigned, HSE06 gave a value for 7, and was 0.54 eV off on average (8% of the insulator's calculated gap), mostly too low. That missed our marks, but beat predicting no change between like cases. Against 36 measured valence offsets at insulators, HSE06 was 0.73 eV off on average (36% of their size), mostly too low. That missed our marks, but beat predicting no change between like cases. HSE06's isotropic hyperfine couplings were a median of 22% from 9 measured ones. That missed our marks, but beat predicting no change between like cases. For Si₃N₄ on the polar faces of GaN, the HSE06 barrier for holes from amorphous Si₃N₄ into GaN, at its (0001) face, is 0.10 eV (23%) over the median of 4 laboratories' measurements, which span 1.6 eV. For Si₃N₄ on the polar faces of GaN, the HSE06 barrier for holes from GaN into amorphous Si₃N₄, at its (000-1) face, is 0.51 eV (11% of the latter layer's calculated gap) under the median of 2 laboratories' measurements. At the nitride's K centre (a dangling bond on Si with three N behind it), HSE06 had the neutral's spin on that Si, as measured, at 6 of 6 sites, and the measured negative U at 2 of 6 sites (with no value at 1). The mean of its two levels was 1.22 eV too low (27% of the gap). This is no independent check. "], "members": [{"member": "P in place of the Si", "note": "With the passivant: In r²SCAN charge +2 lies 0.36 eV lower, by its relaxation alone, once the defect has moved to a site nearby, which isn't counted here.", "HSE06": 1.41, "HISS": 1.74, "TASK": 0.91, "r²SCAN": 0.83}, {"member": "SH", "note": "The stack was built round an H atom at this site, so a larger passivant may have less room than one that was there as the insulator grew. In HSE06 the passivant isn't only a cap, as it also bonds to other atoms: in charge +3 and +2, N273; in charge 0, Si227. Such a charge's energies aren't those of one bond. In HSE06's charge +4 the group has come apart, as H294 has left it. In HSE06's charge +4 the passivant has left the defect's own atoms, and bonds to N5, N252 and N273. In HSE06's charge +3 the group has come apart, as H294 has left it. In HSE06's charge +2 the group has come apart, as H294 has left it. With the passivant: In HSE06's charge +4, +3 and +2 every held start rebonded, so that the defect left the site at which it was made, or spread into the glass. A level to a charge that stayed includes that rearrangement, which needn't be undone when the carrier returns. With the passivant: In r²SCAN charge +1 lies 1.45 eV lower, by its relaxation alone, once the defect has moved to a site nearby, which isn't counted here. With the passivant: In r²SCAN charge 0 lies 1.05 eV lower, by its relaxation alone, once the defect has moved to a site nearby, which isn't counted here. With the passivant: In charge +1 the atoms ended in different forms in HSE06 and r²SCAN, so part of their difference is one of structure.", "HSE06": 2.29, "HISS": 2.7, "TASK": 1.62, "r²SCAN": 1.66}], "agreement": {"margin": 0.05, "HISS against HSE06": {"on_each_member's_sign": {"agree": 2, "disagree": 0}, "on_each_pair's_order": {"agree": 1, "disagree": 0}, "mean_difference": 0.37, "mean_absolute_difference_as_percent_of_the_mean_size": 20.0, "mean_absolute_difference_in_changes_between_members_as_percent_of_their_mean_size": 9.1}, "TASK against HSE06": {"on_each_member's_sign": {"agree": 2, "disagree": 0}, "on_each_pair's_order": {"agree": 1, "disagree": 0}, "mean_difference": -0.585, "mean_absolute_difference_as_percent_of_the_mean_size": 31.6, "mean_absolute_difference_in_changes_between_members_as_percent_of_their_mean_size": 19.3}, "r²SCAN against HSE06": {"on_each_member's_sign": {"agree": 2, "disagree": 0}, "on_each_pair's_order": {"agree": 1, "disagree": 0}, "mean_difference": -0.605, "mean_absolute_difference_as_percent_of_the_mean_size": 32.7, "mean_absolute_difference_in_changes_between_members_as_percent_of_their_mean_size": 5.7}}}]}